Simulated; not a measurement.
{"formula": "BaPdAgAu", "space_group": "R3m", "property": "orbital make-up of the electronic states", "method": {"name": "r²SCAN, with Löwdin's projections of the states", "program": "our DFT code", "known_error": "In our tests on 61 crystals, our DFT code and VASP agreed within 0.05 eV on a centre and 1 point on a share nine times in ten, but another choice of orbitals often changes a share by 10 to 60% of itself, and typically moves a centre by 0.1 eV, or by 0.3 for an early metal's d and 0.7 for a metal's p."}, "notes": ["Our DFT code projects the states on free atoms' orbitals, made orthogonal by Löwdin's method, and our own script averages over energy, so counts and shares are approximate.", "A shell's centre is the mean energy of the middle 80% of its filled states, over all its element's atoms, and its marks are the means around their 10% and 90% points. Its count includes its share of the bonds, so a formally empty shell has one too.", "Energies are from the Fermi level, and states are counted down to −12 eV, or −17 for Ba 5p. A shell may have gaps between its marks, so its centre is a mean and needn't be a level. Weight in a distant band can pull a mark far out, and the centre too.", "Densities of states are of both spins, and are converged to about 5%, except beside narrow peaks and in dips. Those at the Fermi level are averaged over about 0.1 eV, so beside a steep edge they take in its tail.", "The empty d shell of Ba is projected on for the shares, and not for the counts.", "The d shell of Ba is wide enough to take in part of the neighbours' states, so its weight at the Fermi level can be too high.", "These states are calculated without spin–orbit coupling, which would split Au 5d and Ba 5p."], "caution": "Some of these results are doubtful; see the notes after them.", "values": {"filled_shells": {"Ba 5p": {"electrons_per_atom": 6.0, "centre_eV": -13.87, "lower_mark_eV": -14.0, "upper_mark_eV": -13.8}, "Pd 4d": {"electrons_per_atom": 9.6, "centre_eV": -2.29, "lower_mark_eV": -4.3, "upper_mark_eV": -1.4}, "Ag 4d": {"electrons_per_atom": 9.9, "centre_eV": -4.58, "lower_mark_eV": -5.8, "upper_mark_eV": -3.1}, "Au 5d": {"electrons_per_atom": 9.8, "centre_eV": -4.43, "lower_mark_eV": -5.6, "upper_mark_eV": -2.9}}, "states_at_the_fermi_level_per_eV_per_atom": 0.4, "mean_states_per_eV_per_atom_in_ranges_from_the_fermi_level": {"−1.5 to 0 eV": 0.45, "−0.3 to 0 eV": 0.42, "0 to 0.3 eV": 0.38, "0 to 1.5 eV": 0.46}, "shares_at_the_fermi_level_percent": {"Ba 5d": 31, "Pd 4d": 14, "Ag 4d": 5, "Au 5d": 4, "the rest": 45}, "states_at_the_fermi_level_per_eV_per_atom_of_its_element": {"Ba 5d": 0.5, "Pd 4d": 0.23, "Ag 4d": 0.077, "Au 5d": 0.068}}, "structure": {"cell": {"a": 4.709, "c": 16.111}, "sites": [["Ba", "3a", 0, 0, 0], ["Pd", "3a", 0, 0, 0.1912], ["Ag", "3a", 0, 0, 0.502], ["Au", "3a", 0, 0, 0.8025]], "relaxed_in": "r²SCAN", "starting_structure": "a calculated one from the Alexandria database"}, "ground_state": {"method": "r²SCAN", "program": "our DFT code", "energy_above_hull_meV_per_atom": 90, "magnetic_order": "none"}, "notes_on_the_results": {"notes": ["Within 1.5 eV of the Fermi level the density of states, per eV and atom and averaged over about 0.1 eV, is highest (0.92) at the lower end of that range. Within 1.5 eV of the Fermi level it is lowest (0.33) at +0.80 eV.", "The rest of the states lies in shells that aren't named, such as most elements' outer s, or in no orbital, as between the atoms. At the Fermi level it is so large that the named shells are a poor description. Most metals' empty p shells aren't projected on, so their neighbours' counts and shares take in part of that weight."]}, "run_times": {"this_property": ["Our DFT code, r²SCAN single point with density of states, 2 runs (4 atoms, 9×9×9 k-mesh, 17×17×17 k-mesh for the density of states): 19 to 33 s each on 16 vCPUs.", "Of these, the runs added for the analysis of the shells (methods run: r²SCAN) used 8.8 vCPU-minutes.", "Of these, the runs added for the analysis of the Fermi level (methods run: r²SCAN) used 5.1 vCPU-minutes.", "A calculation may also rest on runs that weren't added for it."]}}